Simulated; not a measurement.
{"formula": "CaGe2P2", "space_group": "R-3m", "property": "band gap", "method": {"name": "HSE06, without phonons or spin–orbit coupling", "program": "dft", "known_error": "In our tests HSE06 closed several narrow gaps, of up to 0.3 eV, and an optical one of 0.75 eV. A zero can also be false where the real crystal has a lower symmetry."}, "structure": {"cell": {"a": 3.81, "c": 24.369}, "sites": [["Ca", "3a", 0, 0, 0], ["Ge", "6c", 0, 0, 0.2081], ["P", "6c", 0, 0, 0.4106]], "relaxed_in": "r²SCAN+rVV10", "starting_structure": "a calculated one from the Alexandria database"}, "values": {"band_gap_eV": 0.0}, "ground_state": {"method": "r²SCAN+rVV10", "program": "dft", "energy_above_hull_meV_per_atom": 87, "band_gap_eV": 0.0, "magnetic_order": "none"}, "notes_on_the_results": {"notes": ["The valence and conduction bands overlap, by at least 0.30 eV."]}, "run_times": {"this_property": ["HSE06 single point with band energies (5 atoms, 196 k-points, bands at 5 k-points): 24 s on 16 vCPUs (Intel Xeon)."]}}